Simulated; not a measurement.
{"material": "amorphous Co₆₇B₁₂Fe₁₁Ta₁₀", "nominal_atomic_percent": {"B": 12.0, "Co": 67.0, "Fe": 11.0, "Ta": 10.0}, "how_its_cells_were_made": "The learned potential PET-OMat-S 1.0 cooled 4 melts of about 100 atoms (starting temperature 3600 to 4400 K) at 99 to 120 K/ps, with its pressure corrected to DFT's, to 45% of their starting temperature, and then to 300 K in a few ps. VASP, in r²SCAN at one k-point, with collinear spin from a ferromagnetic start, then relaxed each glass's atoms and volume at 0 K. So fast a quench leaves more disorder than a real glass has, and the composition may really crystallise or unmix.", "cell": "Number 2 of 4. One cell's values scatter about the glass's.", "atoms_in_the_cell": {"B": 12, "Co": 68, "Fe": 11, "Ta": 10}, "structure": {"method": "A learned potential's quench, relaxed in r²SCAN by VASP.", "cubic_cell_side_angstrom": 10.359, "positions_angstrom": {"B": [[5.88, 9.63, 1.53], [0.32, 4.43, 5.74], [1.33, 9.88, 6.24], [5.18, 0.71, 5.46], [5.9, 6.65, 2.75], [4.49, 1.43, 7.05], [4.28, 6.01, 0.14], [9.54, 6.54, 2.53], [5.04, 3.63, 2.6], [6.99, 0.43, 8.94], [10.06, 1.68, 9.78], [2.21, 5.49, 3.18]], "Co": [[6.67, 5.04, 1.94], [6.45, 0.54, 3.0], [0.82, 1.51, 5.71], [1.15, 0.17, 10.15], [0.89, 7.82, 6.96], [0.33, 6.47, 9.47], [4.99, 7.75, 1.28], [6.29, 3.62, 8.43], [8.39, 7.76, 9.66], [8.84, 10.31, 9.92], [1.11, 7.26, 3.14], [3.18, 0.27, 5.54], [4.81, 8.76, 5.26], [2.33, 1.01, 2.05], [1.65, 3.63, 4.46], [2.25, 8.4, 4.95], [1.27, 2.56, 8.78], [7.59, 3.67, 0.1], [0.89, 2.6, 0.87], [2.99, 8.69, 7.18], [4.25, 5.48, 2.09], [4.31, 7.63, 9.24], [8.21, 5.21, 8.54], [6.83, 2.68, 2.34], [10.27, 0.73, 7.93], [7.55, 7.43, 1.55], [5.32, 3.15, 6.11], [2.03, 6.02, 5.32], [8.01, 9.73, 1.64], [5.26, 6.38, 4.64], [7.96, 9.51, 7.7], [7.87, 6.31, 3.69], [4.7, 5.36, 8.58], [6.43, 6.07, 10.18], [8.74, 1.27, 6.32], [3.77, 3.1, 8.19], [6.39, 9.1, 9.96], [8.96, 7.23, 7.43], [0.84, 5.24, 1.53], [10.04, 7.25, 5.09], [4.65, 7.08, 6.84], [6.92, 2.05, 4.72], [8.8, 5.76, 0.61], [0.05, 5.27, 3.93], [0.54, 2.24, 3.11], [3.14, 2.53, 5.81], [9.87, 3.23, 7.31], [0.01, 0.14, 1.84], [6.38, 5.38, 6.63], [1.03, 10.07, 3.96], [9.67, 9.49, 5.9], [6.49, 4.33, 4.32], [9.39, 3.14, 4.85], [1.82, 3.95, 7.02], [3.84, 4.41, 4.17], [0.26, 5.57, 7.4], [2.13, 9.03, 1.87], [9.05, 8.57, 3.45], [6.4, 8.47, 3.37], [8.27, 2.11, 8.81], [10.19, 8.92, 8.6], [4.6, 2.1, 3.94], [2.52, 6.36, 7.85], [6.73, 1.16, 0.49], [8.91, 1.85, 1.11], [3.52, 7.34, 3.34], [2.53, 6.92, 0.95], [5.1, 1.29, 9.16]], "Fe": [[2.74, 3.5, 2.15], [6.59, 1.39, 7.12], [3.9, 4.93, 6.43], [1.98, 8.29, 9.37], [3.0, 2.06, 10.29], [6.59, 7.24, 8.22], [4.68, 1.54, 1.59], [9.94, 4.02, 9.79], [7.05, 10.07, 5.24], [8.72, 5.35, 5.77], [7.67, 3.42, 6.57]], "Ta": [[7.27, 7.71, 5.68], [2.35, 4.74, 9.82], [8.99, 3.99, 2.46], [3.86, 9.86, 0.18], [10.26, 8.13, 0.98], [8.97, 0.84, 3.79], [4.15, 9.9, 3.22], [5.3, 9.59, 7.55], [2.56, 0.59, 8.02], [5.03, 3.72, 0.26]]}}, "density": {"method": "The volume that VASP's r²SCAN gave after the learned potential's quench.", "known_error": "Against 31 measured amorphous metals it was 3% high on average, and its root-mean-square error in a change was 9%.", "g_per_cm3": 9.8}}